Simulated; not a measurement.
{"formula": "LiAgV2O4F4", "space_group": "P2/c", "property": "orbital make-up of the electronic states", "method": {"name": "r²SCAN, with Löwdin's projections of the states", "program": "our DFT code", "known_error": "In our tests on 61 crystals, our DFT code and VASP agreed within 0.05 eV on a centre and 1 point on a share nine times in ten, but another choice of orbitals often changes a share by 10 to 60% of itself, and typically moves a centre by 0.1 eV, or by 0.3 for an early metal's d and 0.7 for a metal's p."}, "notes": ["Our DFT code projects the states on free atoms' orbitals, made orthogonal by Löwdin's method, and our own script averages over energy, so counts and shares are approximate.", "A shell's centre is the mean energy of the middle 80% of its filled states, over all its element's atoms, and its marks are the means around their 10% and 90% points. Its count includes its share of the bonds, so a formally empty shell has one too.", "What a shell has below the lowest energy that is counted, as in the 2s bands of N, O and F, is left out, so its count can be short.", "Energies are from the valence-band top, and states are counted down to −12 eV. A shell may have gaps between its marks, so its centre is a mean and needn't be a level. Weight in a distant band can pull a mark far out, and the centre too.", "The shares of the highest filled and the lowest empty state are means over any states that are degenerate with them. Those within 0.3 eV can differ, since a flatter band nearby can outweigh that state.", "The rest of the states lies in shells that aren't named, such as most elements' outer s, or in no orbital, as between the atoms. Most metals' empty p shells aren't projected on, so their neighbours' counts and shares take in part of that weight.", "The remaining notes are on the crystal's structure and ground state.", "r²SCAN puts Cu's and Ag's filled d levels too high, so such a compound's gap is typically 0.8 to 1.5 eV too narrow, and can close."], "structure": {"cell": {"a": 9.859, "b": 5.718, "c": 4.856, "beta": 91.04}, "sites": [["Li", "2e", 0, 0.162, 0.25], ["Ag", "2f", 0.5, 0.1863, 0.25], ["V", "4g", 0.2477, 0.3312, 0.7483], ["O", "4g", 0.3255, 0.4057, 0.4394], ["O", "4g", 0.3514, 0.1404, 0.8755], ["F", "4g", 0.1147, 0.1408, 0.5987], ["F", "4g", 0.1237, 0.3753, 0.0502]], "relaxed_in": "r²SCAN", "starting_structure": "a measured one from the Crystallography Open Database"}, "values": {"filled_shells": {"Ag 4d": {"electrons_per_atom": 9.8, "centre_eV": -1.29, "lower_mark_eV": -3.7, "upper_mark_eV": -0.1}, "V 3d": {"electrons_per_atom": 2.8, "centre_eV": -4.26, "lower_mark_eV": -5.6, "upper_mark_eV": -1.1}, "O 2p": {"electrons_per_atom": 4.7, "centre_eV": -3.4, "lower_mark_eV": -5.3, "upper_mark_eV": -1.4}, "F 2p": {"electrons_per_atom": 5.6, "centre_eV": -3.9, "lower_mark_eV": -5.5, "upper_mark_eV": -2.5}}, "shares_within_0.3_eV_of_the_valence_band_top_percent": {"Ag 4d": 61, "O 2p": 22, "V 3d": 10, "F 2p": 3, "the rest": 3}, "shares_within_0.3_eV_of_the_conduction_band_bottom_percent": {"V 3d": 76, "O 2p": 16, "F 2p": 5, "Ag 4d": 1, "the rest": 2}, "shares_of_the_highest_filled_state_percent": {"Ag 4d": 60, "O 2p": 31, "V 3d": 5, "F 2p": 1, "the rest": 3}, "shares_of_the_lowest_empty_state_percent": {"V 3d": 79, "O 2p": 14, "F 2p": 4, "Ag 4d": 1, "the rest": 2}}, "ground_state": {"method": "r²SCAN", "program": "our DFT code", "energy_above_hull_meV_per_atom": 0, "magnetic_order": "none"}, "run_times": {"this_property": ["Our DFT code, r²SCAN single point with density of states (24 atoms, 75 k-points, 720-point k-mesh for the density of states): 39 s on 16 vCPUs (AMD EPYC)."]}}